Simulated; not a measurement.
{"formula": "YAuAl", "space_group": "Pnma", "property": "electric field gradients and quadrupole couplings", "method": {"name": "r²SCAN", "program": "dft", "known_error": "These runs use's own PAW data, which differ from the ground state's."}, "notes": ["The gradients are for atoms at rest. Vzz is the tensor's principal value of largest size. A coupling is the size of eQVzz/h, for the isotope's tabulated quadrupole moment Q (Stone, IAEA, INDC(NDS)-0833, 2021).", "Spin–orbit coupling is left out, which can move the gradients at and beside Au. In our tests it moved some heavy elements' by next to nothing, and Bi's in Bi₂Se₃ by over half."], "caution": "Some of these results are doubtful; see the notes after them.", "structure": {"cell": {"a": 7.199, "b": 4.458, "c": 7.757}, "sites": [["Y", "4c", 0.0072, 0.25, 0.2005], ["Au", "4c", 0.2886, 0.25, 0.9079], ["Al", "4c", 0.1769, 0.25, 0.5798]], "relaxed_in": "r²SCAN", "starting_structure": "a calculated one from the Materials Project"}, "values": {"sites": {"Y": {"Vzz_1e21_V_per_m2": 2.93, "asymmetry": 0.48}, "Au": {"Vzz_1e21_V_per_m2": 12.5, "asymmetry": 0.55, "Vzz_axis": "towards a neighbouring Al", "isotope": "197Au", "quadrupole_coupling_size_MHz": 165, "highest_NQR_line_MHz": 86.6}, "Al": {"Vzz_1e21_V_per_m2": 1.88, "asymmetry": 0.13, "isotope": "27Al", "quadrupole_coupling_size_MHz": 6.66, "highest_NQR_line_MHz": 1.99}}}, "ground_state": {"method": "r²SCAN", "program": "dft", "energy_above_hull_meV_per_atom": 0, "magnetic_order": "none"}, "notes_on_the_results": {"notes": ["By Löwdin's projections in the DFT code, Au's d orbitals hold 9.51 electrons, and dxy + dx²−y² − (dxz + dyz)/2 − dz² is −0.03, with z along the axis of Vzz. These counts move charge from anions to cations, so they compare only between sites with like neighbours, and to about 0.03 electron. A positive imbalance makes Vzz more positive, but uneven p orbitals, which aren't counted, often outweigh it.", "The gradient at Au is less sure than the known error says. Those of linear gold(I) were 11 to 38% too small, and those of square-planar gold(III) up to 1.9 mm/s off, most of all where the measured one is near zero.", "At Y and Al, a coarser mesh of k-points may change the gradient by up to a quarter, or by 0.04 × 10²¹ V/m² where it is small.", "The remaining notes are on the crystal's structure and ground state.", "Learned potentials relaxed some other structures of this formula and put them higher, and DFT didn't calculate them, so one may still be lower."]}, "run_times": {"this_property": ["r²SCAN single point with electric field gradients (12 atoms, 720 k-points): 56 s on 4 vCPUs (Intel Xeon).", "r²SCAN single point with electric field gradients on a coarser k-mesh as a check (12 atoms, 360 k-points): 88 s on 4 vCPUs (Intel Xeon).", "r²SCAN single point (12 atoms, 360 k-points): 11 s on 16 vCPUs (Intel Xeon).", "Together these used 13 vCPU-minutes."]}}